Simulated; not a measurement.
{"formula": "Zn3Ga", "space_group": "Pm-3m", "property": "optical response and colour of a metal", "method": {"name": "r²SCAN", "program": "dft", "known_error": "In our tests on 21 metals, its reflectance near 633 nm missed the measured one by 4 percentage points in the median, but by 19 to 28 in copper, TiN and AuAl₂, and in an earlier test by 38 in VN."}, "notes": ["The spectrum is that of independent particles, without local fields or spin–orbit coupling. The free electrons' damping isn't calculated, but taken as 0.1 eV. The transitions between bands are smeared by 0.1 eV, and their lifetimes, which would smooth peaks and dips, are left out.", "A reflectance is a flat surface's at normal incidence, and the colour is that of its mirror reflection in daylight. They and ε are means over polarisations. The film is free-standing and has that mean ε, and the sunlight is AM1.5G. The sphere is far smaller than the wavelength, and a value for a range is a mean over photon energy. The dip is the lowest clear local minimum from 390 to 750 nm, and its place is only rough.", "The lowest plasmon is taken as the first energy at which ε₁ rises through zero with an ε₂ under 2, or under 5 if that zero is sharp. The strongest peak of energy loss can lie far higher. Over 8 eV ε₁ often grazes zero, so the plasmon can be many eV wide, and another zero could have counted. Its energy hasn't been tested against measurement."], "values": {"unscreened_plasma_energy_of_free_electrons_eV": 11.75, "lowest_plasmon_eV": 12.96, "interband_onset_eV": null, "reflectance_percent": {"450 nm": 87, "550 nm": 79, "633 nm": 84, "650 nm": 86}, "permittivity_at_633_nm": {"ε1": -27, "ε2": 15}, "dip_in_reflectance": {"wavelength_nm": 570, "reflectance_percent": 78}, "interband_ε2": {"0.5 eV": 81, "0.75 eV": 46, "1 eV": 31, "1.25 eV": 14, "1.5 eV": 8.8, "2 eV": 15, "3 eV": 7.8, "5 eV": 1.5}, "plasmonic_quality_−ε1/ε2_at_633_nm": 1.8, "colour_CIELAB": {"L*": 92, "a*": 3, "b*": -5, "C*": 5}, "sunlight_absorbed_by_an_opaque_piece_percent": 10, "daylight_through_a_10_nm_film_percent": 13, "absorption_of_a_small_sphere_in_water_um2_per_um3": {"400 to 700 nm": 5.0, "700 to 1350 nm": 0.54}, "mean_interband_ε2_from_800_to_2500_nm": 32}, "structure": {"cell": {"a": 3.921}, "sites": [["Zn", "3c", 0, 0.5, 0.5], ["Ga", "1a", 0, 0, 0]], "relaxed_in": "r²SCAN", "starting_structure": "a calculated one, made by putting other elements into a structure from the Materials Project or the Crystallography Open Database and relaxing it with the learned potential PET-OMat"}, "ground_state": {"method": "r²SCAN", "program": "dft", "energy_above_hull_meV_per_atom": 66, "magnetic_order": "none"}, "notes_on_the_results": {"notes": ["With the transitions between bands, the lowest plasmon lies at 12.96 eV, where the mean ε₁ rises through zero and ε₂, with the free electrons' part, is 0.57.", "Up to 8 eV, the mean ε₂ of the transitions between bands has a local peak of 23 at 2.3 eV. It is already over 1 at 0.3 eV, the lowest energy that is looked at, so no onset is given. A clear window, in which it stays under 1 just above the plasmon, is looked for only where the plasmon lies under 5 eV.", "Between 0.5 and 5 eV, a small sphere of it in water absorbs with its most prominent peak at 2.16 eV, where its cross-section for each volume is 5.6 μm² per μm³ and ε is −24 + 22i. By 5 eV that cross-section has risen further, to 43. The sphere's plasmon needs ε₁ near −3.5 and a small ε₂."]}, "run_times": {"this_property": ["r²SCAN single point with independent-particle optics (4 atoms, 11×11×11 k-mesh, 48 bands, k·p interpolation between the k-points): 13 s on 4 vCPUs (AMD EPYC)."]}}